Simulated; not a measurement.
{"formula": "Sr3YPt8", "space_group": "R3m", "property": "Bader charges", "method": {"name": "r²SCAN, with Bader's analysis of the density", "program": "our DFT code", "known_error": "In our tests on over 100 crystals, our DFT code's and VASP's mean charges of an element differed by 0.01 e in the median, and by about 0.3 e at most, in perchlorates, where our DFT code's match a calculation with all the electrons."}, "notes": ["A Bader charge is not an oxidation state: in a salt it's usually smaller, and in an alloy it also counts how the atoms share the space.", "Our own script averages the atoms' charges, and gives any maximum of the density on a bond between two like atoms of a non-metal or metalloid to those atoms.", "Electrons between the atoms, as in an electride, count as an atom's unless the density has a maximum there.", "The values leave out spin–orbit coupling."], "values": {"mean_charges_e": {"Sr": 1.36, "Y": 1.82, "Pt": -0.74}, "mean_basin_volumes_Å3": {"Sr": 16.4, "Y": 15.2, "Pt": 21.3}}, "structure": {"cell": {"a": 5.501, "c": 26.919}, "sites": [["Sr", "3a", 0, 0, 0], ["Sr", "3a", 0, 0, 0.1244], ["Sr", "3a", 0, 0, 0.497], ["Y", "3a", 0, 0, 0.6226], ["Pt", "3a", 0, 0, 0.3108], ["Pt", "3a", 0, 0, 0.8112], ["Pt", "9b", 0.165, 0.835, 0.8966], ["Pt", "9b", 0.1685, 0.8315, 0.3921]], "relaxed_in": "r²SCAN", "starting_structure": "a calculated one from the Alexandria database"}, "ground_state": {"method": "r²SCAN", "program": "our DFT code", "energy_above_hull_meV_per_atom": 31, "magnetic_order": "none"}, "run_times": {"this_property": ["Our DFT code, r²SCAN single point with Bader charges (12 atoms, 500 k-points): 68 s on 4 vCPUs (AMD EPYC)."]}}